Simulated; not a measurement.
{"material": "amorphous Si₆₅Zr₂₀Al₁₅ oxide", "family": "silicate glasses and oxynitrides", "design": {"base": "Si", "second": "Al", "second_percent": 15, "third": "Zr", "third_percent": 20, "fourth": null, "fourth_percent": 0, "nitrogen": 0}, "nominal_atomic_percent": {"Al": 5.13, "O": 65.81, "Si": 22.22, "Zr": 6.84}, "method": "One cell of this glass, which learned potentials quenched from the melt and DFT then relaxed. One cell's values scatter about the glass's. Springs kept the hot anions from pairing. So fast a quench leaves more disorder than a real glass has, and the composition may really crystallise or unmix. VASP then calculated the cells in r²SCAN+rVV10 at one k-point, without spin. A cell counts as relaxed if no force is over 0.15 eV/Å. A learned potential proposes how the ions follow a strain or a field, and directions in which it slides are pinned. That can leave one cell's modulus a fifth too high. The moduli are Voigt's averages, an upper bound. Neighbours are counted within 1.32 times the cation's usual distance to its three nearest anions, and their means are over the cations. The mean bond length averages each kind of bond's median. The formation energy is from the elements' crystals and molecules, whose runs had their own cutoff and k-meshes, with no correction. The electrons' responses are plain r²SCAN's. The spectrum is of independent electrons on a finer mesh, with the empty bands raised by HSE06's shift. Tauc's line is fitted where α is 30,000 to 200,000 per cm, and no gap is given where it ends well below the cells' lowest transitions. The index is at 633 nm, from ε∞ in a finite field, with that spectrum's dispersion.", "check_against_measurements": {"summary": "Against measurements on dense films and bulk glasses of oxides and oxynitrides, this method's mean error, and its root-mean-square error in a change, were: density 1% low and 5% (45 cases); Young's modulus 18% low and 21% (29 cases); index 1% high and 3% (34 cases); dielectric constant κ 3% low and 37% (76 cases); Tauc gap 13% low and 23% (31 cases, and 1 with no value). Over amorphous materials of all sorts, they were 1% high and 2% for 50 bond lengths, and 1% high and 13% for 53 coordination numbers. No formation energy or thermal conductivity was compared.", "properties": {"density": {"bar": "met", "least_change_taken_as_resolved": "12%"}, "Young's modulus": {"bar": "missed, with an error in a change of 21% (23% among films), against a bar of 11% and 64% for predicting no change", "least_change_taken_as_resolved": "26%"}, "refractive index": {"bar": "missed, with an error in a change of 4.1% among films, against a bar of 3.5% and 19% for predicting no change", "least_change_taken_as_resolved": "7%"}, "dielectric constant κ": {"bar": "missed, with an error in a change of 37% (45% among films), against a bar of 15% and 90% for predicting no change", "least_change_taken_as_resolved": "57%"}, "Tauc gap": {"bar": "missed, with an error in a change of 23%, against a bar of 9% and 39% for predicting no change", "least_change_taken_as_resolved": "26%"}, "mean bond length": {"bar": "missed, with an error in a change of 2.7% among films, against a bar of 2% and 22% for predicting no change", "least_change_taken_as_resolved": "4%"}, "mean coordination number": {"bar": "missed, with an error in a change of 13% (15% among films), against a bar of 10% and 69% for predicting no change", "least_change_taken_as_resolved": "17%"}}}, "atoms_in_the_cell": {"Al": 6, "O": 67, "Si": 22, "Zr": 7}, "density_g_per_cm3": 2.84, "mean_coordination": 4.343, "mean_bond_length_angstrom": 1.754, "formation_energy_ev_per_atom": -3.077, "static_dielectric_constant": 6.111, "refractive_index": 1.609, "tauc_gap_ev": 5.58, "electronic_dielectric_constant": 2.545, "hse06_gap_between_levels_at_gamma_ev": 5.361, "failures": ["It gave no elastic constants. They came out unstable, which this method's noise can cause."], "structure_from_the_learned_potential": {"cubic_cell_side_angstrom": 11.343, "positions_angstrom": {"Al": [[3.459, 10.684, 4.478], [4.576, 6.025, 7.841], [1.528, 1.421, 3.863], [3.438, 8.319, 9.213], [6.347, 0.807, 10.595], [9.32, 2.854, 6.924]], "O": [[10.446, 1.426, 7.684], [8.362, 7.507, 2.15], [2.781, 3.722, 5.407], [7.432, 9.455, 3.598], [0.798, 1.679, 0.755], [7.621, 11.097, 5.929], [5.99, 8.709, 1.562], [3.595, 4.428, 0.378], [8.384, 3.966, 8.146], [5.758, 0.497, 2.471], [2.983, 6.613, 8.581], [1.874, 4.368, 8.913], [6.944, 2.946, 1.596], [2.58, 11.039, 9.839], [4.212, 8.541, 10.774], [0.623, 5.176, 5.264], [6.843, 0.854, 8.894], [0.574, 1.027, 5.257], [10.259, 0.136, 1.345], [4.024, 7.162, 2.053], [7.966, 6.368, 9.111], [2.176, 5.354, 3.269], [2.125, 10.207, 5.46], [0.925, 6.35, 10.365], [4.356, 0.436, 7.887], [9.997, 5.134, 10.14], [7.303, 5.624, 4.904], [5.3, 7.375, 8.65], [7.891, 0.936, 0.084], [0.465, 6.284, 7.71], [4.771, 4.061, 3.389], [4.903, 10.62, 5.623], [9.543, 5.566, 3.531], [1.727, 0.676, 7.482], [1.29, 0.121, 2.724], [6.439, 1.999, 4.249], [11.16, 10.362, 6.843], [5.42, 10.835, 11.155], [9.599, 2.888, 0.794], [2.713, 2.108, 9.144], [4.988, 5.983, 6.168], [10.913, 3.867, 7.251], [8.198, 0.876, 2.714], [4.188, 9.607, 3.324], [5.378, 2.322, 10.178], [9.668, 5.993, 6.145], [6.96, 7.731, 6.449], [3.312, 1.14, 4.306], [5.021, 4.562, 8.737], [11.124, 2.568, 9.959], [1.705, 8.71, 9.534], [9.038, 3.613, 5.357], [6.871, 8.787, 10.357], [8.25, 5.106, 1.309], [1.105, 3.051, 3.52], [1.003, 10.288, 0.369], [8.887, 10.67, 8.21], [0.454, 4.258, 0.499], [6.387, 10.114, 7.782], [10.5, 6.434, 1.113], [5.38, 2.821, 6.73], [3.8, 9.287, 7.767], [8.27, 9.959, 1.159], [7.939, 1.763, 7.144], [5.637, 7.475, 4.052], [11.278, 10.818, 9.409], [7.688, 3.915, 10.493]], "Si": [[0.526, 0.161, 1.329], [9.206, 6.149, 2.072], [7.594, 0.118, 7.54], [1.509, 5.969, 8.901], [10.424, 11.138, 8.066], [8.542, 4.936, 9.466], [8.137, 3.62, 0.714], [11.135, 2.81, 0.225], [7.604, 8.893, 2.12], [11.13, 5.601, 11.224], [8.669, 0.184, 1.279], [2.943, 0.598, 8.596], [6.762, 1.739, 2.661], [1.253, 10.111, 10.124], [1.648, 4.299, 4.374], [5.575, 9.25, 11.182], [11.094, 5.383, 6.576], [1.048, 11.149, 6.151], [8.848, 5.155, 4.965], [4.857, 10.34, 7.261], [6.223, 6.743, 5.415], [4.863, 8.243, 2.85]], "Zr": [[6.562, 11.038, 4.333], [7.079, 8.052, 8.475], [3.758, 5.223, 2.194], [0.778, 2.601, 8.339], [6.503, 2.836, 8.297], [3.826, 3.612, 10.012], [4.529, 2.82, 4.921]]}}, "structure_relaxed_by_dft": {"cubic_cell_side_angstrom": 11.335, "positions_angstrom": {"Al": [[3.453, 10.685, 4.469], [4.577, 6.019, 7.836], [1.524, 1.432, 3.867], [3.458, 8.298, 9.195], [6.334, 0.812, 10.593], [9.323, 2.845, 6.912]], "O": [[10.439, 1.426, 7.678], [8.339, 7.498, 2.132], [2.769, 3.712, 5.416], [7.415, 9.447, 3.598], [0.81, 1.674, 0.759], [7.613, 11.081, 5.936], [5.982, 8.708, 1.558], [3.587, 4.419, 0.381], [8.397, 3.962, 8.132], [5.749, 0.497, 2.468], [2.981, 6.6, 8.566], [1.863, 4.366, 8.909], [6.943, 2.946, 1.595], [2.593, 11.037, 9.836], [4.201, 8.53, 10.771], [0.617, 5.179, 5.263], [6.83, 0.847, 8.898], [0.575, 1.047, 5.269], [10.259, 0.13, 1.332], [4.006, 7.17, 2.035], [7.946, 6.356, 9.102], [2.185, 5.366, 3.282], [2.122, 10.206, 5.454], [0.933, 6.358, 10.363], [4.36, 0.443, 7.87], [10.0, 5.133, 10.129], [7.289, 5.61, 4.898], [5.277, 7.388, 8.643], [7.881, 0.941, 0.082], [0.449, 6.291, 7.714], [4.768, 4.06, 3.396], [4.897, 10.608, 5.616], [9.533, 5.571, 3.528], [1.725, 0.66, 7.483], [1.281, 0.119, 2.742], [6.435, 1.996, 4.253], [11.142, 10.355, 6.839], [5.414, 10.828, 11.153], [9.599, 2.877, 0.791], [2.721, 2.119, 9.115], [4.973, 5.969, 6.158], [10.906, 3.866, 7.24], [8.199, 0.882, 2.709], [4.194, 9.602, 3.33], [5.369, 2.318, 10.174], [9.645, 5.988, 6.144], [6.932, 7.724, 6.444], [3.308, 1.145, 4.307], [5.039, 4.568, 8.738], [11.127, 2.557, 9.948], [1.721, 8.703, 9.517], [9.038, 3.602, 5.344], [6.862, 8.77, 10.357], [8.258, 5.099, 1.293], [1.1, 3.058, 3.511], [1.023, 10.277, 0.375], [8.881, 10.661, 8.222], [0.462, 4.255, 0.497], [6.378, 10.104, 7.783], [10.499, 6.437, 1.115], [5.373, 2.809, 6.742], [3.787, 9.284, 7.755], [8.262, 9.956, 1.157], [7.938, 1.76, 7.154], [5.63, 7.455, 4.036], [11.284, 10.809, 9.408], [7.688, 3.907, 10.475]], "Si": [[0.537, 0.157, 1.332], [9.2, 6.149, 2.066], [7.587, 0.117, 7.55], [1.504, 5.97, 8.895], [10.419, 11.134, 8.072], [8.545, 4.929, 9.454], [8.139, 3.608, 0.706], [11.137, 2.803, 0.221], [7.596, 8.89, 2.116], [11.131, 5.601, 11.219], [8.669, 0.188, 1.273], [2.95, 0.602, 8.59], [6.755, 1.739, 2.661], [1.27, 10.099, 10.12], [1.643, 4.302, 4.374], [5.562, 9.242, 11.179], [11.078, 5.386, 6.573], [1.04, 11.143, 6.147], [8.839, 5.147, 4.957], [4.851, 10.332, 7.251], [6.209, 6.727, 5.404], [4.855, 8.237, 2.843]], "Zr": [[6.557, 11.034, 4.339], [7.077, 8.051, 8.471], [3.758, 5.222, 2.196], [0.784, 2.602, 8.318], [6.512, 2.84, 8.301], [3.829, 3.616, 10.003], [4.53, 2.826, 4.932]]}}, "run_times": ["melt and quench on the learned potential PET-MAD-S 1.6 (with VASP's single points, to correct its pressure), 6 runs (99 to 102 atoms): 3,704 to 4,798 s each on 4 vCPUs (AMD EPYC, Intel Xeon).", "r²SCAN+rVV10 relaxation in VASP, 6 runs (99 to 102 atoms): 413 to 755 s each on 16 vCPUs (AMD EPYC, Intel Xeon).", "r²SCAN response to a field in VASP, 4 runs (100 to 102 atoms): 1,887 to 3,103 s each on 16 vCPUs (AMD EPYC).", "r²SCAN+rVV10 force constants in VASP, 4 runs (100 to 102 atoms): 625 to 980 s each on 16 vCPUs (AMD EPYC, Intel Xeon).", "r²SCAN+rVV10 elastic constants in VASP, 3 runs (99 to 102 atoms): 848 to 1,221 s each on 16 vCPUs (AMD EPYC).", "HSE06 levels in VASP, 4 runs (100 to 102 atoms): 187 to 243 s each on 16 vCPUs (AMD EPYC).", "r²SCAN optical spectrum in VASP, 4 runs (100 to 102 atoms): 669 to 919 s each on 16 vCPUs (AMD EPYC).", "r²SCAN response to a field in VASP (again, by damped steps, as the Born charges had missed their sum rule), 2 runs (100 atoms): 1,781 to 2,080 s each on 16 vCPUs (AMD EPYC).", "r²SCAN+rVV10 elastic constants in VASP, with no result, 3 runs: 1,124 to 1,208 s each on 16 vCPUs (AMD EPYC)."]}